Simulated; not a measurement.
{"formula": "C6H6AgNO3S", "space_group": "P2_1/c", "property": "effective masses", "method": {"name": "r²SCAN+rVV10 without spin–orbit coupling or phonons, as the bare bands' conductivity masses, averaged over each edge's carriers at 300 K", "program": "The DFT code and BoltzTraP2 26.3.1", "known_error": "We have no test on bands as narrow as its holes', whose masses depend strongly on the functional, and whose real carriers often hop as small polarons, while in our tests the electrons' masses of 12 semiconductors were 8% off HSE06's."}, "notes": ["A carrier's mass is the harmonic mean over directions.", "The distance to the next band is the least at one k-point, among the states within 0.1 eV of the edge.", "A density-of-states mass gives the effective density of states at 300 K, and can lie under the conductivity mass where a band isn't parabolic.", "Coordinates of k are in the reciprocal axes of the conventional cell.", "The remaining notes are on the crystal's structure and ground state.", "r²SCAN+rVV10 puts Cu's and Ag's filled d levels too high, so such a compound's gap is typically 0.6 to 1.1 eV too narrow, and can close."], "structure": {"cell": {"a": 9.104, "b": 8.778, "c": 9.383, "beta": 100.9}, "sites": [["Ag", "4e", 0.0398, 0.2173, 0.1153], ["C", "4e", 0.3257, 0.093, 0.6258], ["C", "4e", 0.3716, 0.615, 0.7571], ["C", "4e", 0.3812, 0.0334, 0.7633], ["C", "4e", 0.4224, 0.1648, 0.5476], ["C", "4e", 0.4265, 0.676, 0.8941], ["C", "4e", 0.4674, 0.5433, 0.6793], ["O", "4e", 0.1067, 0.5046, 0.7608], ["O", "4e", 0.1247, 0.7263, 0.2069], ["O", "4e", 0.1652, 0.5822, 0.5285], ["N", "4e", 0.1712, 0.0803, 0.5673], ["H", "4e", 0.127, -0.0101, 0.613], ["H", "4e", 0.1519, 0.0657, 0.4573], ["H", "4e", 0.3053, 0.522, 0.3231], ["H", "4e", 0.3513, 0.7319, 0.9546], ["H", "4e", 0.3789, 0.2103, 0.4403], ["H", "4e", 0.4221, 0.4945, 0.5744], ["S", "4e", 0.1792, 0.6202, 0.6827]], "relaxed_in": "r²SCAN+rVV10", "starting_structure": "a measured one from the Crystallography Open Database"}, "values": {"electron_mass_mₑ": 2.0, "electron_masses_by_direction_mₑ": {"at 12° from c": 1.3, "along b": 1.7, "at 12° from the normal to the bc plane": 8.3}, "electron_density_of_states_mass_mₑ": 2.8, "effective_density_of_conduction_states_at_300_K_per_cm3": 1.2e+20, "conduction_bottom_at": "zone-boundary point k = (0.5, 0, 0)", "distance_to_the_next_conduction_band_eV": 0.17, "hole_mass_mₑ": 5.8, "hole_masses_by_direction_mₑ": {"along b": 3.0, "at 3° from the normal to the ab plane": 7.2, "at 3° from a": 20}, "hole_density_of_states_mass_mₑ": 5.1, "effective_density_of_valence_states_at_300_K_per_cm3": 2.9e+20, "valence_top_at": "Γ", "distance_to_the_next_valence_band_eV": 0.0}, "ground_state": {"method": "r²SCAN+rVV10", "program": "dft", "energy_above_hull_meV_per_atom": 235, "magnetic_order": "none"}, "run_times": {"this_property": ["r²SCAN+rVV10 single point with band energies, 6 runs (72 atoms, 18 k-points): from 11 s (bands at 1 k-point) to 88 s (bands at 320 k-points) on 16 vCPUs (AMD EPYC), summing to 5.8 min.", "BoltzTraP2, band interpolation and Boltzmann transport (72 atoms, 9 bands, 449 irreducible k-points): 4 s on 4 vCPUs (Intel Xeon).", "Together these used 93 vCPU-minutes."]}}